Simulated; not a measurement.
{"formula": "NiTi2O5", "space_group": "Cmcm", "property": "quasiparticle band gap", "method": {"name": "G₀W₀ from r²SCAN, without phonons or spin–orbit coupling, but for the values that name the coupling", "program": "VASP 6.6.1", "known_error": "In our tests on 16 magnetic insulators of 3d metals, G₀W₀ from r²SCAN missed the measured gap, mostly an optical one, by 0.35 eV on average and by 1.1 at worst, and was usually too narrow."}, "notes": ["The d orbitals of Ni are filled as in the ground state, but neither r²SCAN nor G₀W₀ has a U.", "Excitations within a partly filled d shell can absorb light far below this gap.", "VASP gives the quasiparticle levels, in the ground state's magnetic order, and our own scripts extrapolate them in k-points and basis and interpolate them between k-points.", "Coordinates of k are in the reciprocal axes of the conventional cell.", "The remaining notes are on the crystal's structure and ground state.", "r²SCAN+U can choose the wrong magnetic order, or give one to a crystal that really has none."], "caution": "Some of these results are doubtful; see the notes after them.", "values": {"band_gap_eV": 2.57, "gap_type": "direct, or nearly so", "valence_top_at": "zone-boundary point k = (0, 1, 0)", "conduction_bottom_at": "zone-boundary point k = (0, 1, 0)", "least_direct_gap_eV": 2.57, "numerical_error_eV": 0.17, "band_gap_with_spin_orbit_eV": 2.56, "band_gap_in_r²SCAN_eV": 1.6, "quasiparticle_weight_at_valence_top": 0.67, "quasiparticle_weight_at_conduction_bottom": 0.71}, "structure": {"cell": {"a": 3.788, "b": 9.613, "c": 9.963}, "sites": [["Ni", "4c", 0, 0.1941, 0.25], ["Ti", "8f", 0, 0.1354, 0.5678], ["O", "4c", 0, 0.7758, 0.25], ["O", "8f", 0, 0.0467, 0.1128], ["O", "8f", 0, 0.3153, 0.0624]], "relaxed_in": "r²SCAN+U (U = 2.4 eV on Ni and 1.4 eV on Ti)", "starting_structure": "a calculated one from the Open Quantum Materials Database"}, "ground_state": {"method": "r²SCAN+U", "program": "our DFT code", "energy_above_hull_meV_per_atom": 34, "band_gap_eV": 2.52, "magnetic_order": "antiferromagnetic"}, "notes_on_the_results": {"notes": ["Other k-points, in another valley or along a flat band, lie so near an edge in energy that whether the gap is direct is too close to tell.", "By their charge within the atoms' spheres, the states at the top are 65% Ni d and 21% O p, and those at the bottom 79% Ti d. In these runs r²SCAN's own gap is 1.60 eV. The electrons' permittivity ε∞, in the RPA on r²SCAN's orbitals, is 5.5 on the finest mesh. The quasiparticles' weights Z are 0.67 at the top and 0.71 at the bottom.", "Convergence: meshes of 5 and 32 k-points, with the screening and the empty bands cut off at 100 eV, put the two edge states 2.83 eV apart. Extrapolating the mesh changes that by 0.00 eV, and extrapolating the basis by −0.26 eV. These steps are numerical, and only their sum is G₀W₀'s gap. The basis's effect was found on a coarse mesh, with cutoffs of up to 320 eV, and carried to these states by a fit on their orbitals. The gap's numerical error is about ±0.17 eV, mostly from the basis.", "With spin–orbit coupling and the spins along c, the gap is 2.56 eV. The shifts are those of like states in self-consistent r²SCAN+U, at the edges' k-points and others near them in energy. That run has a U of 4 eV, starts from the collinear filling of the d orbitals, and tries no other."]}, "run_times": {"this_property": ["Our DFT code, r²SCAN+U single point with band energies (16 atoms, 240 k-points, bands at 8 k-points, spin-polarised): 16 s on 16 vCPUs (AMD EPYC)."]}}